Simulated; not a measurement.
{"formula": "Ca8RhSn2", "space_group": "C2/m", "property": "electric field gradients and quadrupole couplings", "method": {"name": "r²SCAN", "program": "dft", "known_error": "In our tests on 74 crystals, 83 quadrupole couplings of various elements lay typically 10% from the measured ones, and within 25% four times in five, though small ones can be far off."}, "notes": ["The gradients are for atoms at rest. Vzz is the tensor's principal value of largest size. A coupling is the size of eQVzz/h, for the isotope's tabulated quadrupole moment Q (Stone, IAEA, INDC(NDS)-0833, 2021). A site's number counts its element's sites in the structure's order.", "Spin–orbit coupling is left out, which can move the gradients at and beside Sn. In our tests it moved some heavy elements' by next to nothing, and Bi's in Bi₂Se₃ by over half."], "caution": "Some of these results are doubtful; see the notes after them.", "values": {"sites": {"Ca1": {"Vzz_1e21_V_per_m2": -2.36, "asymmetry": 0.15, "Vzz_axis": "towards a neighbouring Rh", "isotope": "43Ca", "quadrupole_coupling_size_MHz": 2.33, "highest_NQR_line_MHz": 0.498}, "Ca2": {"Vzz_1e21_V_per_m2": -2.41, "asymmetry": 0.04, "Vzz_axis": "towards a neighbouring Rh", "isotope": "43Ca", "quadrupole_coupling_size_MHz": 2.38, "highest_NQR_line_MHz": 0.509}, "Ca3": {"Vzz_1e21_V_per_m2": -0.56, "asymmetry": 0.55, "Vzz_axis": "at 44° to its shortest bond (to Sn)", "isotope": "43Ca", "quadrupole_coupling_size_MHz": 0.556, "highest_NQR_line_MHz": 0.115}, "Ca4": {"Vzz_1e21_V_per_m2": 2.5, "asymmetry": 0.12, "Vzz_axis": "at 73° to its shortest bond (to Rh)", "isotope": "43Ca", "quadrupole_coupling_size_MHz": 2.46, "highest_NQR_line_MHz": 0.527}, "Rh": {"Vzz_1e21_V_per_m2": 2.42, "asymmetry": 0.32}, "Sn": {"Vzz_1e21_V_per_m2": 5.42, "asymmetry": 0.97}}}, "structure": {"cell": {"a": 18.733, "b": 5.336, "c": 7.165, "beta": 109.32}, "sites": [["Ca", "4i", 0.0956, 0, 0.4139], ["Ca", "4i", 0.1457, 0, 0.9384], ["Ca", "4i", 0.296, 0, 0.7239], ["Ca", "4i", 0.4802, 0, 0.2059], ["Rh", "2a", 0, 0, 0], ["Sn", "4i", 0.3169, 0, 0.2957]], "relaxed_in": "r²SCAN", "starting_structure": "a calculated one from the Alexandria database"}, "ground_state": {"method": "r²SCAN", "program": "dft", "energy_above_hull_meV_per_atom": 53, "magnetic_order": "none"}, "notes_on_the_results": {"notes": ["At Rh and Sn, a coarser mesh of k-points may change the gradient by up to a quarter, or by 0.04 × 10²¹ V/m² where it is small.", "Where the asymmetry is near 1, Vzz's sign and axis say little."]}, "run_times": {"this_property": ["r²SCAN single point with electric field gradients, 2 runs (11 atoms): 20 s (315 k-points) and 25 s (576 k-points) on 16 vCPUs (AMD EPYC)."]}}